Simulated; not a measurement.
{"formula": "C20H10F2N2O2", "space_group": "P-1", "property": "point defect", "of": {"defect": "C vacancy", "site": ["C", "2i", 0.3116, 0.5728, 0.873]}, "method": {"name": "r²SCAN+rVV10 supercell at one k-point, searched from several starting structures in PBEsol, corrected for its size, and set against HSE06's band edges", "program": "VASP 6.6.1, with our DFT code for the band edges and the permittivity, and pydefect 0.10.1 for the correction"}, "notes": ["The remaining notes are on the crystal's structure and ground state.", "In a crystal of molecules, the gap in r²SCAN+rVV10 was typically 35 to 45% narrower than by G₀W₀ in our tests."], "caution": "Some of these results are doubtful; see the notes after them.", "values": {"host_band_gap_eV": 3.75, "stable_charges": [0], "transition_levels": [], "formation_energy_with_fermi_level_at_valence_band_top_eV": {"+1": 1.16, "0": 0.82, "-1": 4.93}, "formation_energy_with_fermi_level_in_mid_gap_eV": 0.82, "growth_for_these_energies": {"chemical_potentials_from_elements_at_0_K_eV": {"C": 0.0}, "in_equilibrium_with": ["the phases into which the crystal would decompose, in its place", "elemental C", "solid H₂O from the Materials Project", "solid NH₄HF₂ from the Materials Project", "solid NH₄HCO₃ from the Materials Project", "solid NH₄F from our own calculations"]}}, "structure": {"cell": {"a": 6.849, "b": 7.443, "c": 8.296, "alpha": 108.5, "beta": 93.32, "gamma": 111.17}, "sites": [["C", "2i", 0.0596, 0.1546, 0.4293], ["C", "2i", 0.1539, 0.9564, 0.5742], ["C", "2i", 0.2147, 0.1098, 0.5039], ["C", "2i", 0.2203, 0.8485, 0.0526], ["C", "2i", 0.2322, 0.9234, 0.9203], ["C", "2i", 0.2595, 0.5975, 0.1671], ["C", "2i", 0.262, 0.6718, 0.029], ["C", "2i", 0.2844, 0.8288, 0.7645], ["C", "2i", 0.3116, 0.5728, 0.873], ["C", "2i", 0.3233, 0.6523, 0.7423], ["H", "2i", 0.106, 0.2756, 0.3756], ["H", "2i", 0.1834, 0.9278, 0.1728], ["H", "2i", 0.3405, 0.4346, 0.8548], ["H", "2i", 0.3829, 0.1936, 0.5095], ["H", "2i", 0.3623, 0.5795, 0.6207], ["O", "2i", 0.316, 0.9148, 0.6409], ["N", "2i", 0.263, 0.5391, 0.2805], ["F", "2i", 0.2003, 0.0967, 0.9431]], "relaxed_in": "r²SCAN+rVV10", "starting_structure": "a measured one from the Crystallography Open Database"}, "ground_state": {"method": "r²SCAN+rVV10", "program": "our DFT code", "energy_above_hull_meV_per_atom": 369, "magnetic_order": "none"}, "notes_on_the_results": {"notes": ["Charges from +2 to −2 were calculated, in a supercell of 108 atoms whose images lie 9.4 Å apart. There, at one mean-value k-point, away from Γ, VASP relaxed nine defect structures with PBEsol, and then, with r²SCAN+rVV10, the best at each charge that the defect held. A relaxation stops, often at its first step in the second functional, once it is predicted to gain under 4 meV more in the first or 8 meV in the second, and that gain is counted. One that runs out of steps may have up to 50 meV left. The size correction (after Kumagai and Oba) uses a static permittivity of 2.7 to 4.6 by axis. Of three sites it is on the one that is lowest at a charge of 0, by 0.43 and 2.11 eV in PBEsol. Its other charges were started only there, and on another site its levels may differ. Of the ten sites that C has, only three were calculated.", "Aligned by the mean electrostatic potential, HSE06's valence-band top lies 0.42 eV below r²SCAN+rVV10's, and its conduction-band bottom 0.39 eV above r²SCAN+rVV10's, whose gap is 2.95 eV with the supercell's settings. Unless it is said below, a deep level stays put while those edges move, so its depth changes by that edge's shift.", "The defect is neutral at every Fermi level, with no level in the gap. No positive state was found to be stable in the gap (though the crossing (+1/0) lies only 0.34 eV inside the valence band). No negative state was found to be stable in the gap (though the crossing (0/−1) lies only 0.36 eV inside the conduction band).", "At a charge of 0, one H atom nearby moves 1.9 Å, into the empty site, and then has 1 C at 1.11 Å, while one other H atom moves 1.5 Å towards the site, and 3 atoms have between them formed 1 C–H bond of 1.11 Å and 1 C–C bond of 1.51 Å.", "By these energies the crystal can't form from F₂, H₂, N₂ and O₂ at 1000 K and 1 bar (−1.09 eV for F, −0.71 eV for H, −1.03 eV for N and −1.10 eV for O), so, of the growths that its competing phases allow, the one that needs the least of those gases is taken, whether or not it is the best. These energies put the crystal 369 meV per atom above its competing phases of other formulas, so it is taken as level with them, which narrows the chemical potentials' range or fixes them.", "No growth is in equilibrium with so unstable a crystal. Its own atoms' chemical potentials are on average 0.37 eV higher than those that are used, and one element's may be many times that, which would shift the formation energies, but not the levels.", "At a charge of +1 and −1, where it isn't stable, the last carriers may be the band's own, which only so small a cell holds near the defect. Only the nearest neighbours are listed, so longer bonds may be left out. HSE06 often makes so wide a gap too narrow, by a few tenths of an eV or, in the widest, by over 2 eV, so levels may lie further from one edge or both than is given, and one just inside the true gap may be missed. The edges' error also passes into the formation energies of charged states, and of those with a shallow or localised carrier.", "The remaining notes are on the crystal's structure and ground state.", "Its volume ends 7% smaller than in the measured structure from which it began. The calculation leaves out thermal and zero-point expansion."], "on_the_method": {"known_error": "This sort of defect wasn't checked systematically, but donors' levels deeper than 0.1 eV were 0.4 eV from measured ones on average, and anion vacancies' 0.6 eV; formation energies were 0.5 eV off for Schottky and Frenkel pairs, nearly all in halides, and a like calculation of neutral oxygen vacancies was 0.8 eV off."}}, "run_times": {"this_property": ["Our DFT code, r²SCAN single point, 2 runs (36 atoms): 6 s (36 k-points) and 13 s (120 k-points) on 16 vCPUs (AMD EPYC).", "Our DFT code, r²SCAN single point with band energies, 4 runs (36 atoms): from 9 s (60 k-points, bands at 4 k-points) to 16 s (36 k-points, bands at 106 k-points) on 16 vCPUs, summing to 53 s.", "Our DFT code, HSE06 single point with band energies (36 atoms, 36 k-points, bands at 7 k-points): 2.0 min on 32 vCPUs (Intel Xeon).", "Our DFT code, r²SCAN DFPT Γ-point phonons, permittivity and Born charges with their ground state (36 atoms, 36 k-points, further k-points of its own for the field's response): 62 s on 16 vCPUs (Intel Xeon).", "pydefect, finite-size charge corrections, 8 runs: 2 to 3 s each on 4 vCPUs (AMD EPYC), summing to 17 s.", "Its runs, timed or not, include those on the perfect crystal, and any on an element, but not those behind its hull of competing phases."]}}